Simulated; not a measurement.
{"formula": "NaBi2ScO6", "space_group": "R3", "property": "spin–orbit splittings at the band edges", "method": {"name": "r²SCAN with spin–orbit coupling", "program": "dft", "known_error": "In our tests on 11 semiconductors with no atom heavier than tellurium, r²SCAN's split-off energies were typically 5% under the measured ones (in Carrier and Wei, arXiv:cond-mat/0403409), while its gaps are usually too narrow, and its spin splittings have had only one test against measurement (Sakano et al., arXiv:1205.3005)."}, "notes": ["The bands, and so the gap, were made self-consistent with spin–orbit coupling, with no atom moved.", "Coordinates of k are in the reciprocal axes of the conventional cell.", "The remaining notes are on the crystal's structure and ground state.", "The gap in r²SCAN is typically 20 to 30% too narrow, by our tests."], "structure": {"cell": {"a": 5.603, "c": 15.489}, "sites": [["Na", "3a", 0, 0, 0], ["Bi", "3a", 0, 0, 0.2128], ["Bi", "3a", 0, 0, 0.725], ["Sc", "3a", 0, 0, 0.5172], ["O", "9b", 0.021, 0.3812, 0.7912], ["O", "9b", 0.0643, 0.708, 0.2767]], "relaxed_in": "r²SCAN", "starting_structure": "a calculated one from the Alexandria database"}, "values": {"r²SCAN_gap_without_the_coupling_eV": 1.12, "r²SCAN_gap_with_the_coupling_eV": 1.08, "valence_top_at": "near k = (0.19, −0.17, 1.48)", "conduction_bottom_at": "zone-boundary point k = (0, 0, 1.5)", "valence_spin_splitting_meV": 5, "conduction_spin_splitting_meV": 0, "conduction_spin_splitting_coefficient_α_eV_Å": "under 0.05"}, "ground_state": {"method": "r²SCAN", "program": "dft", "energy_above_hull_meV_per_atom": 36, "magnetic_order": "none"}, "notes_on_the_results": {"notes": ["Without the coupling, neither edge is a threefold level that lies clear of the other bands, so no split-off energy is given.", "Spins at the valence edge: the band's two branches lie 5.1 meV apart. The edge is a valley away from the k-points at which time reversal makes them meet, so it has no linear coefficient.", "Spins at the conduction edge: the band's two branches lie within 1 meV of each other. Near the zone-boundary point k = (0, 0, 1.5) they have no splitting that is linear in k, or one with a coefficient under 0.05 eV Å. The fit gives about 0.029, which is too small to be resolved here."]}, "run_times": {"this_property": ["r²SCAN+SOC single point with band energies (10 atoms, 4×4×4 k-mesh, with a search for the band edges over many further k-points): 22 s on 16 vCPUs (Intel Xeon)."]}}